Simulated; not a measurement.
{"formula": "Ba2ZrO4", "space_group": "I4/mmm", "property": "refractive index and optical absorption", "method": {"name": "r²SCAN by independent particles, moved to HSE06's gap, without excitons, local fields, phonons or spin–orbit coupling", "program": "dft", "known_error": "In our tests on 54 crystals with direct gaps over 1.2 eV, it missed the refractive index measured below the gap by 3% on average, while Abbe numbers were about a quarter too high, and absorption near the edge was often only half the measured."}, "notes": ["The remaining notes are on the crystal's structure and ground state.", "The gap in r²SCAN is typically 20 to 30% too narrow, by our tests."], "structure": {"cell": {"a": 4.196, "c": 13.475}, "sites": [["Ba", "4e", 0, 0, 0.3526], ["Zr", "2a", 0, 0, 0], ["O", "4c", 0, 0.5, 0], ["O", "4e", 0, 0, 0.1572]], "relaxed_in": "r²SCAN", "starting_structure": "a calculated one from the Materials Project"}, "values": {"refractive_index_at_long_wavelengths": 1.98, "electronic_permittivity": 3.91, "refractive_index_at_589_nm": 2.02, "refractive_index_at_589_nm_by_polarisation": {"across c": 2.0, "along c": 2.05}, "birefringence_at_long_wavelengths": 0.047, "birefringence_at_589_nm": 0.051, "abbe_number": 36, "onset_of_direct_absorption_at_1_per_μm_eV": 5.17, "onset_above_band_gap_eV": 0.57, "onset_of_direct_absorption_at_10_per_μm_eV": 5.62, "direct_absorption_at_589_nm_per_μm": 0, "efficiency_of_an_ideal_solar_cell_0.5_μm_thick_by_direct_absorption_percent": 0.0}, "ground_state": {"method": "r²SCAN", "program": "dft", "energy_above_hull_meV_per_atom": 0, "magnetic_order": "none"}, "notes_on_the_results": {"notes": ["Every transition is moved up by 1.02 eV, which makes the least direct gap 4.79 eV, as in HSE06. The band gap in HSE06 is 4.61 eV, and without phonons nothing is absorbed between the two.", "The transition across r²SCAN's least direct gap, at Γ, is forbidden or nearly so: its Kane energy 2|p|²/m is under 0.01 eV. The first transition at that point whose mean Kane energy is 1 eV or more lies 0.77 eV higher.", "Direct absorption that is under 1 per μm, but can still matter in a thick piece, begins at the least direct gap of 4.79 eV.", "Some polarisation reaches 1 per μm at 5.15 eV, and at 5.45 eV all of them do, a spread of 0.30 eV. By axis, it is first reached at 5.15 eV across c and 5.45 eV along c.", "Up to 12 eV, the mean ε₂, smoothed, has peaks of 5.1 at 6.7 eV, 4.9 at 7.4 eV and 5.2 at 11.0 eV.", "The onsets share the error of HSE06's gap. In our tests on crystals other than halides to which it gave 4 to 6 eV, HSE06 missed 14 measured band gaps by 0.4 eV on average, nearly always too narrow, and 28 edges of absorption by as much, either way."]}, "run_times": {"this_property": ["HSE06 single point with band energies (7 atoms, 75 k-points, bands at 3 k-points): 24 s on 16 vCPUs (AMD EPYC).", "r²SCAN single point with independent-particle optics, 2 runs (7 atoms, 147 k-points): 4 s (1 k-point for the optics, 29 empty bands) and 63 s (40 empty bands) on 4 vCPUs (AMD EPYC).", "Together these used 11 vCPU-minutes."]}}